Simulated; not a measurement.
{"formula": "Sc3Zn2In3", "space_group": "P-62m", "property": "plasma frequency and Fermi velocity", "method": {"name": "r²SCAN", "program": "The DFT code and BoltzTraP2 26.3.1", "known_error": "In our tests on 28 metals, its plasma frequencies missed the measured ones by 13% in the median and were mostly too high, most of all in the magnets Fe and FeSn, at 1.7 and 2.6 times the measured."}, "notes": ["BoltzTraP2 interpolated the bands from 703 irreducible k-points. The sums over the Fermi surface are at 300 K, without spin–orbit coupling. The plasma frequency is Drude's, unscreened. All electrons are taken to have one mean free path λ, which isn't calculated. Correlations that make electrons heavier are left out."], "caution": "The crystal's structure or ground state is in some doubt; see the notes after the results.", "structure": {"cell": {"a": 7.37, "c": 3.492}, "sites": [["Sc", "3f", 0.4068, 0, 0], ["Zn", "2d", "1/3", "2/3", 0.5], ["In", "3g", 0.757, 0, 0.5]], "relaxed_in": "r²SCAN", "starting_structure": "a calculated one from the Alexandria database"}, "values": {"plasma_frequency_eV": 3.54, "rms_fermi_velocity_1e5_m_per_s": 4.13, "resistivity_times_mean_free_path_1e-16_ohm_m2": 17.7, "lowest_plasma_frequency_eV": 3.19, "highest_plasma_frequency_eV": 4.15, "resistivity_times_mean_free_path_along_best_axis_1e-16_ohm_m2": 13.9, "resistivity_times_mean_free_path_along_worst_axis_1e-16_ohm_m2": 20.5}, "ground_state": {"method": "r²SCAN", "program": "dft", "energy_above_hull_meV_per_atom": 44, "magnetic_order": "none", "kind_of_order_is_decided_in_this_method": false}, "notes_on_the_results": {"notes": ["The plasma frequency is 3.19 eV in the ab plane and 4.15 along c, with a root mean square of 3.54. On their own k-mesh, these sums have 0.58 states per eV and atom at the Fermi level.", "The resistivity times λ is 20.5 × 10⁻¹⁶ Ω m² in the ab plane and 13.9 along c, with a harmonic mean of 17.7.", "The remaining notes are on the crystal's structure and ground state.", "The magnetic order is undecided, since the lowest states are too close to rank with confidence."]}, "run_times": {"this_property": ["r²SCAN single point with band energies, 2 runs (8 atoms, 297 k-points): 19 s (bands at 56 k-points) and 27 s (bands at 120 k-points) on 4 vCPUs (AMD EPYC).", "r²SCAN single point with band energies, 5 runs (8 atoms, 297 k-points): from 12 s (bands at 294 k-points) to 19 s (bands at 703 k-points) on 16 vCPUs (AMD EPYC), summing to 70 s.", "BoltzTraP2, band interpolation and Boltzmann transport, 4 runs (8 atoms, 7 bands): from 5 s (56 irreducible k-points) to 12 s (703 irreducible k-points) on 4 vCPUs (AMD EPYC), summing to 32 s.", "Together these used 24 vCPU-minutes."]}}